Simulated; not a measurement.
{"material": "amorphous Ta₃₁Te₆₉ oxide", "nominal_atomic_percent": {"O": 68.3, "Ta": 9.83, "Te": 21.87}, "how_its_cells_were_made": "The learned potential PET-MAD-S 1.6 cooled 6 melts of about 101 atoms (starting temperature 3700 to 4400 K) at 81 to 96 K/ps, with its pressure corrected to DFT's, to 45% of their starting temperature, and then to 300 K in a few ps. VASP, in r²SCAN+rVV10 without spin, then relaxed each glass's atoms and volume at 0 K. Springs kept the hot anions from pairing. So fast a quench leaves more disorder than a real glass has, and the composition may really crystallise or unmix.", "cell": "Number 3 of 6. One cell's values scatter about the glass's.", "atoms_in_the_cell": {"O": 69, "Ta": 10, "Te": 22}, "structure": {"method": "A learned potential's quench, last relaxed in r²SCAN+rVV10 by our DFT code.", "cubic_cell_side_angstrom": 11.405, "positions_angstrom": {"O": [[10.38, 0.02, 4.44], [10.92, 3.99, 9.39], [1.2, 11.11, 5.68], [1.95, 0.87, 1.01], [8.43, 4.42, 9.45], [7.26, 1.84, 10.18], [3.64, 5.08, 3.99], [5.57, 10.01, 2.63], [1.91, 7.05, 3.33], [11.21, 10.07, 11.04], [0.76, 2.16, 7.37], [5.26, 8.32, 8.87], [0.3, 2.89, 0.43], [10.0, 6.44, 10.22], [7.93, 10.82, 1.46], [2.98, 0.65, 7.33], [10.0, 2.93, 2.62], [4.45, 2.59, 2.67], [9.73, 9.87, 8.68], [2.05, 2.8, 9.56], [8.08, 6.86, 5.35], [1.43, 4.76, 2.01], [0.54, 7.33, 1.0], [7.73, 3.23, 4.06], [2.0, 3.08, 4.05], [11.2, 1.18, 9.68], [1.49, 5.39, 10.72], [6.05, 6.18, 2.04], [6.06, 4.48, 5.58], [0.16, 8.8, 7.21], [3.17, 0.68, 10.0], [3.51, 4.9, 9.08], [6.28, 10.4, 10.53], [6.54, 1.52, 5.82], [6.92, 4.28, 0.13], [3.42, 0.76, 4.46], [3.4, 9.6, 4.18], [8.75, 11.33, 10.6], [2.78, 8.99, 6.62], [8.84, 4.61, 6.78], [7.42, 11.04, 7.79], [0.33, 8.73, 4.65], [5.77, 8.02, 0.27], [5.96, 6.86, 6.97], [3.83, 7.05, 10.51], [6.87, 3.03, 7.82], [8.87, 8.68, 11.27], [10.31, 9.29, 2.26], [1.21, 10.55, 8.85], [9.24, 2.15, 6.1], [5.02, 10.76, 6.39], [4.9, 2.85, 9.92], [10.43, 0.59, 1.28], [3.78, 5.93, 6.64], [8.96, 6.3, 1.29], [10.44, 6.83, 3.43], [11.28, 6.07, 7.6], [7.88, 8.27, 2.83], [8.64, 7.07, 8.05], [5.11, 0.97, 0.47], [3.56, 8.99, 1.18], [5.89, 5.45, 9.17], [1.49, 9.85, 2.44], [6.3, 8.76, 5.05], [9.05, 9.27, 5.69], [2.33, 7.17, 8.42], [4.41, 4.75, 0.74], [10.53, 0.12, 7.01], [7.51, 1.98, 1.49]], "Ta": [[9.66, 10.19, 0.79], [7.66, 3.3, 6.06], [0.54, 8.3, 2.79], [6.95, 0.55, 0.13], [10.76, 10.01, 5.61], [1.73, 1.0, 8.68], [3.07, 10.69, 5.79], [4.48, 6.51, 8.55], [9.64, 5.52, 8.28], [6.65, 3.71, 9.65]], "Te": [[1.74, 5.16, 3.87], [8.33, 6.9, 11.04], [4.76, 9.22, 10.49], [11.13, 1.57, 5.82], [5.17, 6.12, 5.34], [0.53, 1.58, 1.94], [10.31, 2.6, 10.54], [8.6, 6.56, 3.37], [3.46, 10.38, 2.43], [3.67, 2.1, 11.17], [5.95, 4.27, 1.77], [3.83, 2.62, 4.4], [0.15, 5.54, 0.67], [1.53, 7.5, 6.74], [7.56, 8.18, 6.65], [0.03, 9.18, 9.38], [1.68, 4.59, 8.94], [9.07, 0.26, 8.69], [5.83, 0.72, 7.37], [4.32, 6.82, 1.0], [7.07, 9.81, 3.69], [8.58, 1.83, 3.07]]}}, "density": {"method": "The volume that VASP's r²SCAN+rVV10 gave after the learned potential's quench.", "known_error": "It was 4% from the measured density (root mean square) in 45 oxide glasses and dense films.", "g_per_cm3": 6.4}, "thermal_conductivity": {"method": "Calculated by the harmonic theory of Allen and Feldman, in r²SCAN+rVV10 without spin, by our plane-wave PAW DFT code. That relaxed the cell's atoms again at its volume, to 0.003 eV/Å, and found its force constants by perturbation theory, at 500 eV and Γ. They were interpolated to 4×4×4 wavevectors, with the long-ranged forces of the Born charges. A mode's diffusivity sums its couplings to the others by the heat flux, and we gave that sum's delta function a Gaussian's standard deviation of 0.96 meV, which is four spacings of the lower half of the modes. The modes have Bose–Einstein statistics, and the structure is frozen at every temperature. Anharmonicity, the long free paths of sound waves, any electrons' heat and a film's interfaces are left out.", "known_error": "It usually reads low, and it failed its check on films. For about 55 bulk oxide glasses at room temperature, it gave a median 0.8 of the measured value, and 0.65 to 1.1 for eight in ten. About a quarter of those were measured as diffusivities, which we multiplied by our own heat capacities. For 19 oxide and nitride films the median was 0.8 too, but that range was 0.5 to 1.6, and it predicted the changes between one laboratory's films no better than assuming none. In–Zn and In–Ga–Zn oxides read 0.45 to 0.75, and no oxide of Hf or Zr could be checked. Other temperatures are nearly unchecked, and the cold values can be much lower still, as Si₃N₄'s was at 100 K.", "at_300_k_w_per_m_k": 0.592, "along_x_y_and_z_at_300_k_w_per_m_k": [0.652, 0.569, 0.556], "by_temperature_w_per_m_k": {"100 K": 0.327, "150 K": 0.43, "200 K": 0.503, "250 K": 0.555, "300 K": 0.592, "400 K": 0.64, "500 K": 0.667, "600 K": 0.683}}, "dielectric_response": {"method": "Perturbation theory in r²SCAN+rVV10 by our DFT code, on a shifted 2×2×2 mesh, with the ions' part from the harmonic modes at Γ. One soft mode can dominate that part in a cell.", "known_error": "These weren't themselves checked against measurements. In 356 oxide cells both constants were a median 2% above those of a method in VASP, whose static constant erred by about 25% against measured oxides. That one was 1.6 to 1.8 times too high for five of nine films with much La or Zr, and only 0.4 to 0.6 of the four highest measured constants, those of Nb₂O₅, SrTa₂O₆, LaLuO₃ and a bismuth borate.", "electronic_dielectric_constant": 4.75, "static_dielectric_constant": 26.2, "mean_born_charges_e": {"O": -2.44, "Ta": 6.96, "Te": 4.5}}, "run_times": ["r²SCAN+rVV10 relaxation, perturbation theory with a field and Allen–Feldman sums in our DFT code (101 atoms): 789 s on 16 vCPUs (AMD EPYC)."]}